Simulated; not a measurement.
{"formula": "Fe2RuGa", "space_group": "F-43m", "property": "magnetic moments under pressure", "method": {"name": "r²SCAN, from cells of slightly less and more volume with the shape and atoms relaxed, at 0 K", "program": "dft", "known_error": "In our tests of r²SCAN on three strongly magnetic metals, the net moment's fall with pressure was within 12% of the measured one in two of them, but three times too small in YFe₂, and in 29 crystals whose d ln m/d ln V was 1 or more, another meta-GGA found no magnetic order in half, and typically differed by a factor of two in the rest."}, "notes": ["The remaining notes are on the crystal's structure and ground state.", "r²SCAN puts the magnetic metals Cr, Fe and Co too low in energy beside many of their compounds, so one that has been made can seem unstable, most of all where that element is among its competing phases.", "r²SCAN can give a metal moments that are too large, or that the real one lacks, and can choose the wrong order."], "structure": {"cell": {"a": 5.893}, "sites": [["Fe", "4a", 0, 0, 0], ["Fe", "4c", 0.25, 0.25, 0.25], ["Ru", "4b", 0.5, 0.5, 0.5], ["Ga", "4d", 0.75, 0.75, 0.75]], "relaxed_in": "r²SCAN", "starting_structure": "a calculated one from the Open Quantum Materials Database"}, "values": {"log_moment_slope_with_log_volume": 0.58, "hydrostatic_bulk_modulus_GPa": 195}, "ground_state": {"method": "r²SCAN", "program": "dft", "energy_above_hull_meV_per_atom": 43, "magnetic_order": "ferromagnetic"}, "notes_on_the_results": {"notes": ["With 2% less and more volume (steps of 0.02 in ln V), and the shape and atoms relaxed, in the same magnetic order, the pressure changes by +4.09 and −3.71 GPa, which is a bulk modulus of 195 GPa.", "The integral of the spin density's size, which is 1.68 μB per atom, changes by −1.15% when squeezed and by +1.18% when stretched, so d ln m/d ln V is 0.58. The net moment changes by −0.055 and +0.058 μB per formula unit."]}, "run_times": {"this_property": ["r²SCAN relaxation in a fixed cell, 3 runs (4 atoms, 16×16×16 k-mesh, spin-polarised, 1 step): 6 to 14 s each on 16 vCPUs, summing to 27 s."]}}